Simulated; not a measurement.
{"series": "Core levels after adsorption of SiCl4 on metals with adsorbed O", "what_changes": "the metal, with its usual cover of O", "about": "These values are gathered from the members' own records, and the series may have further members that aren't given here. A pair of members is compared in the methods that have both. The methods disagree on it if two put it in opposite orders, each by more than any stated margin, and it's otherwise too close to tell if one is within that margin. Signs are counted likewise. A percentage is null where the mean size is within the margin. Agreement between methods doesn't show that they're right.", "quantities": [{"quantity": "Si 2p3/2 binding energy from the Fermi level, in eV", "methods_and_checks": ["Plane-wave PAW DFT in VASP 6.6.1, as the difference of total energies with and without a core hole, corrected on a surface for the hole's periodic images. Each functional takes the same structure, which r²SCAN+rVV10 in our DFT code relaxed, mostly from a learned potential's proposal. Each element's binding energies are tied to one measured line, so the functionals' agreement on their size shows little, and it's their changes between members that test them. The runs have a frozen core, and on our test molecules r²SCAN's 2p shifts of Al, Si, P and S were on average 6 to 7% larger than all-electron PySCF's, by up to 0.6 eV, and some metals' were off by as large a share or more. A small shift whose initial- and final-state parts nearly cancel can be off by a larger one. A member with unlike atoms of an element gives the sort that its note names. Unless the quantity names an element, that atom can be of another element from one member to the next, as the one that binds comes first. Outside metals each face has its own zero, its vacuum level, so a change of binding energy between faces includes that of their potentials, and spectra wouldn't show it as it stands. Members can differ in their site and coverage, and their own records have the known errors."], "members": [{"member": "Ru(0001), with a quarter layer of O in hcp hollows (2×2)", "note": "2p3/2 of Si in SiCl4, bonded to 4 Cl; its sort is unchecked against measurements", "r²SCAN": 103.43, "RPBE": 103.14, "PBEsol": 103.09}, {"member": "Ir(111), with a quarter layer of O in fcc hollows (2×2)", "note": "2p3/2 of Si in SiCl4, bonded to 4 Cl; its sort is unchecked against measurements", "r²SCAN": 103.26, "RPBE": 103.03, "PBEsol": 102.96}], "agreement": {"margin": 0.1, "all methods": {"on_each_member's_sign": {"agree": 2, "disagree": 0}, "on_each_pair's_order": {"agree": 1, "disagree": 0}}, "RPBE against r²SCAN": {"on_each_member's_sign": {"agree": 2, "disagree": 0}, "on_each_pair's_order": {"agree": 1, "disagree": 0}, "mean_difference": -0.26, "mean_absolute_difference_as_percent_of_the_mean_size": 0.3, "mean_absolute_difference_in_changes_between_members_as_percent_of_their_mean_size": 35.3}, "PBEsol against r²SCAN": {"on_each_member's_sign": {"agree": 2, "disagree": 0}, "on_each_pair's_order": {"agree": 1, "disagree": 0}, "mean_difference": -0.32, "mean_absolute_difference_as_percent_of_the_mean_size": 0.3, "mean_absolute_difference_in_changes_between_members_as_percent_of_their_mean_size": 23.5}}}, {"quantity": "shift from free SiCl4's Si bonded to 4 Cl, in eV", "methods_and_checks": ["Plane-wave PAW DFT in VASP 6.6.1, as the difference of total energies with and without a core hole, corrected on a surface for the hole's periodic images. Each functional takes the same structure, which r²SCAN+rVV10 in our DFT code relaxed, mostly from a learned potential's proposal. Each element's binding energies are tied to one measured line, so the functionals' agreement on their size shows little, and it's their changes between members that test them. The runs have a frozen core, and on our test molecules r²SCAN's 2p shifts of Al, Si, P and S were on average 6 to 7% larger than all-electron PySCF's, by up to 0.6 eV, and some metals' were off by as large a share or more. A small shift whose initial- and final-state parts nearly cancel can be off by a larger one. A member with unlike atoms of an element gives the sort that its note names. Unless the quantity names an element, that atom can be of another element from one member to the next, as the one that binds comes first. Outside metals each face has its own zero, its vacuum level, so a change of binding energy between faces includes that of their potentials, and spectra wouldn't show it as it stands. Members can differ in their site and coverage, and their own records have the known errors."], "members": [{"member": "Ru(0001), with a quarter layer of O in hcp hollows (2×2)", "note": "2p3/2 of Si in SiCl4, bonded to 4 Cl; counted from free SiCl4's Si bonded to 4 Cl; its sort is unchecked against measurements", "r²SCAN": -1.56, "RPBE": -1.75, "PBEsol": -1.59}, {"member": "Ir(111), with a quarter layer of O in fcc hollows (2×2)", "note": "2p3/2 of Si in SiCl4, bonded to 4 Cl; counted from free SiCl4's Si bonded to 4 Cl; its sort is unchecked against measurements", "r²SCAN": -1.23, "RPBE": -1.41, "PBEsol": -1.29}], "agreement": {"margin": 0.1, "all methods": {"on_each_member's_sign": {"agree": 2, "disagree": 0}, "on_each_pair's_order": {"agree": 1, "disagree": 0}}, "RPBE against r²SCAN": {"on_each_member's_sign": {"agree": 2, "disagree": 0}, "on_each_pair's_order": {"agree": 1, "disagree": 0}, "mean_difference": -0.185, "mean_absolute_difference_as_percent_of_the_mean_size": 13.3, "mean_absolute_difference_in_changes_between_members_as_percent_of_their_mean_size": 3.0}, "PBEsol against r²SCAN": {"on_each_member's_sign": {"agree": 2, "disagree": 0}, "on_each_pair's_order": {"agree": 1, "disagree": 0}, "mean_difference": -0.045, "mean_absolute_difference_as_percent_of_the_mean_size": 3.2, "mean_absolute_difference_in_changes_between_members_as_percent_of_their_mean_size": 9.1}}}, {"quantity": "Cl 2p3/2 binding energy from the Fermi level, in eV", "methods_and_checks": ["Plane-wave PAW DFT in VASP 6.6.1, as the difference of total energies with and without a core hole, corrected on a surface for the hole's periodic images. Each functional takes the same structure, which r²SCAN+rVV10 in our DFT code relaxed, mostly from a learned potential's proposal. Each element's binding energies are tied to one measured line, so the functionals' agreement on their size shows little, and it's their changes between members that test them. The runs have a frozen core, and on our test molecules r²SCAN's 2p shifts of Al, Si, P and S were on average 6 to 7% larger than all-electron PySCF's, by up to 0.6 eV, and some metals' were off by as large a share or more. A small shift whose initial- and final-state parts nearly cancel can be off by a larger one. A member with unlike atoms of an element gives the sort that its note names. Unless the quantity names an element, that atom can be of another element from one member to the next, as the one that binds comes first. Outside metals each face has its own zero, its vacuum level, so a change of binding energy between faces includes that of their potentials, and spectra wouldn't show it as it stands. Members can differ in their site and coverage, and their own records have the known errors."], "members": [{"member": "Ru(0001), with a quarter layer of O in hcp hollows (2×2)", "note": "2p3/2 of Cl in SiCl4, bonded to Si, and to Ru of the surface; its sort is unchecked against measurements", "r²SCAN": 200.28, "RPBE": 200.19, "PBEsol": 200.14}, {"member": "Ir(111), with a quarter layer of O in fcc hollows (2×2)", "note": "2p3/2 of Cl in SiCl4, bonded to Si, and to Ir of the surface; its sort is unchecked against measurements", "r²SCAN": 199.8, "RPBE": 199.79, "PBEsol": 199.73}], "agreement": {"margin": 0.1, "all methods": {"on_each_member's_sign": {"agree": 2, "disagree": 0}, "on_each_pair's_order": {"agree": 1, "disagree": 0}}, "RPBE against r²SCAN": {"on_each_member's_sign": {"agree": 2, "disagree": 0}, "on_each_pair's_order": {"agree": 1, "disagree": 0}, "mean_difference": -0.05, "mean_absolute_difference_as_percent_of_the_mean_size": 0.0, "mean_absolute_difference_in_changes_between_members_as_percent_of_their_mean_size": 16.7}, "PBEsol against r²SCAN": {"on_each_member's_sign": {"agree": 2, "disagree": 0}, "on_each_pair's_order": {"agree": 1, "disagree": 0}, "mean_difference": -0.105, "mean_absolute_difference_as_percent_of_the_mean_size": 0.1, "mean_absolute_difference_in_changes_between_members_as_percent_of_their_mean_size": 14.6}}}, {"quantity": "shift from free SiCl4's Cl bonded to Si, in eV", "methods_and_checks": ["Plane-wave PAW DFT in VASP 6.6.1, as the difference of total energies with and without a core hole, corrected on a surface for the hole's periodic images. Each functional takes the same structure, which r²SCAN+rVV10 in our DFT code relaxed, mostly from a learned potential's proposal. Each element's binding energies are tied to one measured line, so the functionals' agreement on their size shows little, and it's their changes between members that test them. The runs have a frozen core, and on our test molecules r²SCAN's 2p shifts of Al, Si, P and S were on average 6 to 7% larger than all-electron PySCF's, by up to 0.6 eV, and some metals' were off by as large a share or more. A small shift whose initial- and final-state parts nearly cancel can be off by a larger one. A member with unlike atoms of an element gives the sort that its note names. Unless the quantity names an element, that atom can be of another element from one member to the next, as the one that binds comes first. Outside metals each face has its own zero, its vacuum level, so a change of binding energy between faces includes that of their potentials, and spectra wouldn't show it as it stands. Members can differ in their site and coverage, and their own records have the known errors."], "members": [{"member": "Ru(0001), with a quarter layer of O in hcp hollows (2×2)", "note": "2p3/2 of Cl in SiCl4, bonded to Si, and to Ru of the surface; counted from free SiCl4's Cl bonded to Si; its sort is unchecked against measurements", "r²SCAN": -1.23, "RPBE": -1.39, "PBEsol": -1.26}, {"member": "Ir(111), with a quarter layer of O in fcc hollows (2×2)", "note": "2p3/2 of Cl in SiCl4, bonded to Si, and to Ir of the surface; counted from free SiCl4's Cl bonded to Si; its sort is unchecked against measurements", "r²SCAN": -1.21, "RPBE": -1.35, "PBEsol": -1.24}], "agreement": {"margin": 0.1, "all methods": {"on_each_member's_sign": {"agree": 2, "disagree": 0}, "on_each_pair's_order": {"agree": 0, "disagree": 0, "too_close_to_tell": 1}}, "RPBE against r²SCAN": {"on_each_member's_sign": {"agree": 2, "disagree": 0}, "on_each_pair's_order": {"agree": 0, "disagree": 0, "too_close_to_tell": 1}, "mean_difference": -0.15, "mean_absolute_difference_as_percent_of_the_mean_size": 12.3, "mean_absolute_difference_in_changes_between_members_as_percent_of_their_mean_size": null}, "PBEsol against r²SCAN": {"on_each_member's_sign": {"agree": 2, "disagree": 0}, "on_each_pair's_order": {"agree": 0, "disagree": 0, "too_close_to_tell": 1}, "mean_difference": -0.03, "mean_absolute_difference_as_percent_of_the_mean_size": 2.5, "mean_absolute_difference_in_changes_between_members_as_percent_of_their_mean_size": null}}}, {"quantity": "shift from the substrate's own line, of a surface atom that the species has changed, in eV", "methods_and_checks": ["Plane-wave PAW DFT in VASP 6.6.1, as the difference of total energies with and without a core hole, corrected on a surface for the hole's periodic images. Each functional takes the same structure, which r²SCAN+rVV10 in our DFT code relaxed, mostly from a learned potential's proposal. Each element's binding energies are tied to one measured line, so the functionals' agreement on their size shows little, and it's their changes between members that test them. The runs have a frozen core, and on our test molecules r²SCAN's 2p shifts of Al, Si, P and S were on average 6 to 7% larger than all-electron PySCF's, by up to 0.6 eV, and some metals' were off by as large a share or more. A small shift whose initial- and final-state parts nearly cancel can be off by a larger one. A member with unlike atoms of an element gives the sort that its note names. Unless the quantity names an element, that atom can be of another element from one member to the next, as the one that binds comes first. Outside metals each face has its own zero, its vacuum level, so a change of binding energy between faces includes that of their potentials, and spectra wouldn't show it as it stands. Members can differ in their site and coverage, and their own records have the known errors."], "members": [{"member": "Ru(0001), with a quarter layer of O in hcp hollows (2×2)", "note": "3d5/2 of surface Ru bonded to 9 Ru, and to Cl of the species; its sort is unchecked against measurements", "r²SCAN": -0.43, "RPBE": -0.4, "PBEsol": -0.36}, {"member": "Ir(111), with a quarter layer of O in fcc hollows (2×2)", "note": "4f7/2 of surface Ir bonded to 9 Ir, and to Cl of the species; its sort is unchecked against measurements", "r²SCAN": -0.6, "RPBE": -0.59, "PBEsol": -0.56}], "agreement": {"margin": 0.1, "all methods": {"on_each_member's_sign": {"agree": 2, "disagree": 0}, "on_each_pair's_order": {"agree": 1, "disagree": 0}}, "RPBE against r²SCAN": {"on_each_member's_sign": {"agree": 2, "disagree": 0}, "on_each_pair's_order": {"agree": 1, "disagree": 0}, "mean_difference": 0.02, "mean_absolute_difference_as_percent_of_the_mean_size": 3.9, "mean_absolute_difference_in_changes_between_members_as_percent_of_their_mean_size": 11.8}, "PBEsol against r²SCAN": {"on_each_member's_sign": {"agree": 2, "disagree": 0}, "on_each_pair's_order": {"agree": 1, "disagree": 0}, "mean_difference": 0.055, "mean_absolute_difference_as_percent_of_the_mean_size": 10.7, "mean_absolute_difference_in_changes_between_members_as_percent_of_their_mean_size": 17.6}}}]}